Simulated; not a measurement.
{"formula": "C15H12BrNO2S", "space_group": "P-1", "property": "band gap", "method": {"name": "HSE06, without phonons or spin–orbit coupling, but for the values that name the coupling", "program": "dft", "known_error": ""}, "notes": ["Coordinates of k are in the reciprocal axes of the conventional cell."], "values": {"band_gap_eV": 2.96, "gap_type": "indirect, but nearly direct", "valence_top_at": "zone-boundary point k = (0.5, 0.5, 0)", "conduction_bottom_at": "zone-boundary point k = (0.5, 0.5, 0.5)", "least_direct_gap_eV": 2.97, "least_direct_gap_at": "zone-boundary point k = (0.5, 0.5, 0.5)", "band_gap_with_spin_orbit_eV": 2.96}, "structure": {"cell": {"a": 7.587, "b": 7.792, "c": 12.791, "alpha": 88.38, "beta": 86.61, "gamma": 62.69}, "sites": [["C", "2i", 0.0274, 0.1295, 0.1762], ["C", "2i", 0.0591, 0.2478, 0.1022], ["C", "2i", 0.0622, 0.689, 0.9819], ["C", "2i", 0.1178, 0.9296, 0.8325], ["C", "2i", 0.1365, 0.4549, 0.6403], ["C", "2i", 0.2136, 0.742, 0.9914], ["C", "2i", 0.2239, 0.249, 0.5971], ["C", "2i", 0.2392, 0.8642, 0.9166], ["C", "2i", 0.2659, 0.7472, 0.5201], ["C", "2i", 0.2939, 0.5076, 0.6698], ["C", "2i", 0.3393, 0.6725, 0.0806], ["C", "2i", 0.3504, 0.63, 0.6151], ["C", "2i", 0.3917, 0.3037, 0.8379], ["C", "2i", 0.4084, 0.4308, 0.7598], ["C", "2i", 0.4497, 0.5061, 0.2283], ["H", "2i", 0.0371, 0.6026, 0.0428], ["H", "2i", 0.0426, 0.5582, 0.5831], ["H", "2i", 0.0408, 0.4667, 0.71], ["H", "2i", 0.1059, 0.2086, 0.5866], ["H", "2i", 0.1358, 0.0271, 0.7761], ["H", "2i", 0.1563, 0.8947, 0.5409], ["H", "2i", 0.1767, 0.2884, 0.1094], ["H", "2i", 0.1928, 0.6834, 0.4754], ["H", "2i", 0.3026, 0.2365, 0.5211], ["H", "2i", 0.3268, 0.145, 0.651], ["H", "2i", 0.3513, 0.9117, 0.924], ["H", "2i", 0.3813, 0.7553, 0.4682], ["O", "2i", 0.281, 0.2313, 0.845], ["O", "2i", 0.4744, 0.7406, 0.0822], ["N", "2i", 0.3221, 0.5563, 0.1505], ["S", "2i", 0.4571, 0.3501, 0.3279], ["Br", "2i", 0.1908, 0.041, 0.2928]], "relaxed_in": "r²SCAN+rVV10", "starting_structure": "a measured one from the Crystallography Open Database"}, "ground_state": {"method": "r²SCAN+rVV10", "program": "dft", "energy_above_hull_meV_per_atom": 233, "band_gap_eV": 2.34, "magnetic_order": "none"}, "notes_on_the_results": {"notes": ["At their nearest, the two edges' k-points lie 0.25 Å⁻¹ apart.", "Spin–orbit coupling doesn't change the gap in r²SCAN on this structure, and so is taken not to change HSE06's.", "The remaining notes are on the crystal's structure and ground state.", "Its volume ends 7% smaller than in the measured structure from which it began. The calculation leaves out thermal and zero-point expansion."]}, "run_times": {"this_property": ["HSE06 single point with band energies (64 atoms, 18 k-points, bands at 6 k-points): 54 s on 32 vCPUs (Intel Xeon).", "r²SCAN single point, 2 runs (64 atoms): 11 s (18 k-points) and 34 s (75 k-points) on 16 vCPUs (Intel Xeon).", "r²SCAN single point with band energies, 2 runs (64 atoms, 18 k-points): 20 s (bands at 31 k-points) and 39 s (bands at 96 k-points) on 16 vCPUs (Intel Xeon).", "r²SCAN+SOC single point with band energies (64 atoms, 18 k-points, with a search for the band edges over many further k-points): 61 s on 16 vCPUs (Intel Xeon).", "Together these used 73 vCPU-minutes.", "Of these, the runs added for a study of the band edges with spin–orbit coupling (methods run: r²SCAN, r²SCAN+SOC) used 44 vCPU-minutes.", "A calculation may also rest on runs that weren't added for it."]}}